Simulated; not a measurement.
{"formula": "C14H18ClNO2", "space_group": "P-1", "property": "electric field gradients and quadrupole couplings", "method": {"name": "r²SCAN+rVV10", "program": "dft", "known_error": "In our tests on 74 crystals, 83 quadrupole couplings of various elements lay typically 10% from the measured ones, and within 25% four times in five, though small ones can be far off."}, "notes": ["The gradients are for atoms at rest. Vzz is the tensor's principal value of largest size. A coupling is the size of eQVzz/h, for the isotope's tabulated quadrupole moment Q (Stone, IAEA, INDC(NDS)-0833, 2021). A site's number counts its element's sites in the structure's order.", "Our tests had no ²H, and no ¹⁴N in a molecule. Where water or a CH₃, NH₃ or NH₄ group turns, a measured coupling is an average, and can be far smaller.", "The remaining notes are on the crystal's structure and ground state.", "In a crystal of molecules, the gap in r²SCAN+rVV10 was typically 35 to 45% narrower than by G₀W₀ in our tests."], "caution": "Some of these results are doubtful; see the notes after them.", "values": {"sites": {"C1": {"Vzz_1e21_V_per_m2": 1.86, "asymmetry": 0.68}, "C2": {"Vzz_1e21_V_per_m2": 0.99, "asymmetry": 0.91}, "C3": {"Vzz_1e21_V_per_m2": -0.55, "asymmetry": 0.89}, "C4": {"Vzz_1e21_V_per_m2": 2.8, "asymmetry": 0.29}, "C5": {"Vzz_1e21_V_per_m2": -3.56, "asymmetry": 0.84}, "C6": {"Vzz_1e21_V_per_m2": 2.46, "asymmetry": 0.26}, "C7": {"Vzz_1e21_V_per_m2": 2.85, "asymmetry": 0.06}, "C8": {"Vzz_1e21_V_per_m2": 2.07, "asymmetry": 0.17}, "C9": {"Vzz_1e21_V_per_m2": 2.0, "asymmetry": 0.17}, "C10": {"Vzz_1e21_V_per_m2": -0.53, "asymmetry": 0.64}, "C11": {"Vzz_1e21_V_per_m2": 2.72, "asymmetry": 0.13}, "C12": {"Vzz_1e21_V_per_m2": 2.43, "asymmetry": 0.24}, "C13": {"Vzz_1e21_V_per_m2": -3.82, "asymmetry": 0.91}, "C14": {"Vzz_1e21_V_per_m2": 4.84, "asymmetry": 0.09}, "H1": {"Vzz_1e21_V_per_m2": 2.58, "asymmetry": 0.06, "isotope": "2H", "quadrupole_coupling_size_MHz": 0.178, "highest_NQR_line_MHz": 0.137}, "H2": {"Vzz_1e21_V_per_m2": 2.7, "asymmetry": 0.06, "isotope": "2H", "quadrupole_coupling_size_MHz": 0.187, "highest_NQR_line_MHz": 0.143}, "H3": {"Vzz_1e21_V_per_m2": 2.51, "asymmetry": 0.05, "isotope": "2H", "quadrupole_coupling_size_MHz": 0.173, "highest_NQR_line_MHz": 0.132}, "H4": {"Vzz_1e21_V_per_m2": 2.61, "asymmetry": 0.02, "isotope": "2H", "quadrupole_coupling_size_MHz": 0.181, "highest_NQR_line_MHz": 0.137}, "H5": {"Vzz_1e21_V_per_m2": 2.62, "asymmetry": 0.02, "isotope": "2H", "quadrupole_coupling_size_MHz": 0.181, "highest_NQR_line_MHz": 0.137}, "H6": {"Vzz_1e21_V_per_m2": 2.78, "asymmetry": 0.06, "isotope": "2H", "quadrupole_coupling_size_MHz": 0.192, "highest_NQR_line_MHz": 0.147}, "H7": {"Vzz_1e21_V_per_m2": 2.46, "asymmetry": 0.04, "isotope": "2H", "quadrupole_coupling_size_MHz": 0.17, "highest_NQR_line_MHz": 0.129}, "H8": {"Vzz_1e21_V_per_m2": 2.71, "asymmetry": 0.02, "isotope": "2H", "quadrupole_coupling_size_MHz": 0.187, "highest_NQR_line_MHz": 0.141}, "H9": {"Vzz_1e21_V_per_m2": 2.79, "asymmetry": 0.06, "isotope": "2H", "quadrupole_coupling_size_MHz": 0.192, "highest_NQR_line_MHz": 0.147}, "H10": {"Vzz_1e21_V_per_m2": 2.87, "asymmetry": 0.07, "isotope": "2H", "quadrupole_coupling_size_MHz": 0.199, "highest_NQR_line_MHz": 0.152}, "H11": {"Vzz_1e21_V_per_m2": 2.78, "asymmetry": 0.07, "isotope": "2H", "quadrupole_coupling_size_MHz": 0.192, "highest_NQR_line_MHz": 0.147}, "H12": {"Vzz_1e21_V_per_m2": 2.7, "asymmetry": 0.06, "isotope": "2H", "quadrupole_coupling_size_MHz": 0.187, "highest_NQR_line_MHz": 0.143}, "H13": {"Vzz_1e21_V_per_m2": 2.92, "asymmetry": 0.07, "isotope": "2H", "quadrupole_coupling_size_MHz": 0.202, "highest_NQR_line_MHz": 0.155}, "H14": {"Vzz_1e21_V_per_m2": 2.73, "asymmetry": 0.02, "isotope": "2H", "quadrupole_coupling_size_MHz": 0.189, "highest_NQR_line_MHz": 0.142}, "H15": {"Vzz_1e21_V_per_m2": 2.92, "asymmetry": 0.07, "isotope": "2H", "quadrupole_coupling_size_MHz": 0.201, "highest_NQR_line_MHz": 0.155}, "H16": {"Vzz_1e21_V_per_m2": 2.77, "asymmetry": 0.1, "isotope": "2H", "quadrupole_coupling_size_MHz": 0.191, "highest_NQR_line_MHz": 0.148}, "H17": {"Vzz_1e21_V_per_m2": 2.76, "asymmetry": 0.09, "isotope": "2H", "quadrupole_coupling_size_MHz": 0.191, "highest_NQR_line_MHz": 0.147}, "H18": {"Vzz_1e21_V_per_m2": 2.73, "asymmetry": 0.09, "isotope": "2H", "quadrupole_coupling_size_MHz": 0.188, "highest_NQR_line_MHz": 0.146}, "O1": {"Vzz_1e21_V_per_m2": 15.7, "asymmetry": 0.41, "isotope": "17O", "quadrupole_coupling_size_MHz": 9.71, "highest_NQR_line_MHz": 2.82}, "O2": {"Vzz_1e21_V_per_m2": -15.0, "asymmetry": 0.04, "isotope": "17O", "quadrupole_coupling_size_MHz": 9.28, "highest_NQR_line_MHz": 2.78}, "N": {"Vzz_1e21_V_per_m2": -10.8, "asymmetry": 0.03, "isotope": "14N", "quadrupole_coupling_size_MHz": 5.32, "highest_NQR_line_MHz": 4.03}, "Cl": {"Vzz_1e21_V_per_m2": 34.3, "asymmetry": 0.1, "Vzz_axis": "towards a neighbouring C", "isotope": "35Cl", "quadrupole_coupling_size_MHz": 67.7, "highest_NQR_line_MHz": 33.9}}}, "structure": {"cell": {"a": 5.271, "b": 9.919, "c": 13.544, "alpha": 68.54, "beta": 83.62, "gamma": 82.84}, "sites": [["C", "2i", 0.0269, 0.2174, 0.3616], ["C", "2i", 0.0184, 0.8281, 0.7307], ["C", "2i", 0.0228, 0.6938, 0.8339], ["C", "2i", 0.0406, 0.7291, 0.9323], ["C", "2i", 0.0506, 0.7894, 0.1172], ["C", "2i", 0.1556, 0.1527, 0.9456], ["C", "2i", 0.1588, 0.1837, 0.0375], ["C", "2i", 0.1318, 0.6378, 0.5349], ["C", "2i", 0.174, 0.5433, 0.7218], ["C", "2i", 0.221, 0.5753, 0.8194], ["C", "2i", 0.2461, 0.6747, 0.9966], ["C", "2i", 0.2524, 0.7038, 0.089], ["C", "2i", 0.2556, 0.9084, 0.7077], ["C", "2i", 0.4604, 0.108, 0.5868], ["H", "2i", 0.0504, 0.412, 0.4541], ["H", "2i", 0.0303, 0.1239, 0.4359], ["H", "2i", -0.0119, 0.4961, 0.7347], ["H", "2i", 0.1429, 0.0945, 0.2619], ["H", "2i", 0.1668, 0.3462, 0.158], ["H", "2i", 0.1244, 0.7357, 0.4636], ["H", "2i", 0.2177, 0.2603, 0.3456], ["H", "2i", 0.2093, 0.4757, 0.8895], ["H", "2i", 0.2873, 0.5607, 0.5225], ["H", "2i", 0.3108, 0.0852, 0.9224], ["H", "2i", 0.3212, 0.1409, 0.0862], ["H", "2i", 0.3217, 0.4622, 0.7089], ["H", "2i", 0.4068, 0.6099, 0.9742], ["H", "2i", 0.4143, 0.6096, 0.8104], ["H", "2i", 0.4126, 0.6611, 0.1385], ["H", "2i", 0.3605, 0.9578, 0.4185], ["H", "2i", 0.4273, 0.1913, 0.5095], ["H", "2i", 0.4685, 0.1562, 0.6469], ["O", "2i", 0.2481, 0.0199, 0.6138], ["O", "2i", 0.4298, 0.8824, 0.7649], ["N", "2i", 0.1742, 0.6739, 0.626], ["Cl", "2i", 0.0575, 0.8222, 0.2346]], "relaxed_in": "r²SCAN+rVV10", "starting_structure": "a measured one from the Crystallography Open Database"}, "ground_state": {"method": "r²SCAN+rVV10", "program": "dft", "energy_above_hull_meV_per_atom": 193, "magnetic_order": "none"}, "notes_on_the_results": {"notes": ["By Löwdin's projections, Cl's p orbital along the axis of Vzz holds 1.29 electrons, and the two across it 1.94 each on average. These counts move charge from anions to cations, so they compare only between sites with like neighbours, and to about 0.03 electron. In our tests such counts followed large changes of a gradient, but not always those of about 10%.", "Where the asymmetry is near 1, Vzz's sign and axis say little.", "The remaining notes are on the crystal's structure and ground state.", "Its volume ends 7% smaller than in the measured structure from which it began. The calculation leaves out thermal and zero-point expansion."]}, "run_times": {"this_property": ["r²SCAN+rVV10 single point with electric field gradients (72 atoms, 80 k-points): 50 s on 16 vCPUs (Intel Xeon).", "r²SCAN+rVV10 single point (72 atoms, 80 k-points): 2.2 min on 16 vCPUs (Intel Xeon).", "Together these used 48 vCPU-minutes."]}}